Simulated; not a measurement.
{"formula": "Ba4N2IBr", "space_group": "R-3m", "property": "Bader charges", "method": {"name": "r²SCAN+rVV10, with Bader's analysis of the density", "program": "our DFT code", "known_error": "In our tests on over 100 crystals, our DFT code's and VASP's mean charges of an element differed by 0.01 e in the median, and by about 0.3 e at most, in perchlorates, where our DFT code's match a calculation with all the electrons."}, "notes": ["A Bader charge is not an oxidation state: in a salt it's usually smaller, and in an alloy it also counts how the atoms share the space.", "Our own script averages the atoms' charges, and gives any maximum of the density on a bond between two like atoms of a non-metal or metalloid to those atoms.", "The values leave out spin–orbit coupling.", "The remaining notes are on the crystal's structure and ground state.", "The gap in r²SCAN+rVV10 is typically 20 to 30% too narrow, by our tests."], "structure": {"cell": {"a": 4.144, "c": 48.453}, "sites": [["Ba", "6c", 0, 0, 0.1159], ["Ba", "6c", 0, 0, 0.3893], ["N", "6c", 0, 0, 0.2473], ["I", "3a", 0, 0, 0], ["Br", "3b", 0, 0, 0.5]], "relaxed_in": "r²SCAN+rVV10", "starting_structure": "a calculated one, made by putting other elements into a structure from the Materials Project or the Crystallography Open Database and relaxing it with the learned potential PET-OMat"}, "values": {"mean_charges_e": {"Ba": 1.33, "N": -1.86, "I": -0.79, "Br": -0.82}, "mean_basin_volumes_Å3": {"Ba": 27.9, "N": 22.1, "I": 45.8, "Br": 38.6}}, "ground_state": {"method": "r²SCAN+rVV10", "program": "our DFT code", "energy_above_hull_meV_per_atom": 1, "magnetic_order": "none"}, "run_times": {"this_property": ["Our DFT code, r²SCAN+rVV10 single point with Bader charges (8 atoms, 196 k-points): 24 s on 4 vCPUs (Intel Xeon)."]}}